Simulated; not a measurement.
{"formula": "ScTi2Te4", "space_group": "C2/m", "property": "magnetic ordering temperature, exchange couplings and magnons", "method": {"name": "r²SCAN linear response, with a classical Monte Carlo", "program": "The DFT code and UppASD 6.0.2"}, "notes": ["The spins are turned slightly, with all the electrons free to relax, and the energy is mapped on E = −Σ J e·e over pairs of unit vectors, so a positive J favours parallel spins.", "The model leaves out anisotropy, which can hold a collinear order against a small gain.", "The Curie–Weiss temperature is much rougher than an ordering temperature, and can have the wrong sign where couplings compete.", "A coupling's neighbours are the number of such pairs that an atom of its first site has, on average.", "The values leave out spin–orbit coupling.", "The remaining notes are on the crystal's structure and ground state.", "r²SCAN+rVV10 can give a metal moments that are too large, or that the real one lacks, and can choose the wrong order."], "caution": "Some of these results are doubtful; see the notes after them.", "structure": {"cell": {"a": 14.841, "b": 3.942, "c": 7.012, "beta": 116.63}, "sites": [["Sc", "2a", 0, 0, 0], ["Ti", "4i", 0.253, 0, 0.2981], ["Te", "4i", 0.1137, 0, 0.458], ["Te", "4i", 0.3602, 0, 0.0256]], "relaxed_in": "r²SCAN+rVV10", "starting_structure": "a calculated one from the Alexandria database"}, "values": {"neel_temperature_K": null, "mean_field_temperature_K": null, "curie_weiss_temperature_K": 282, "model_keeps_the_order": false, "magnon_bandwidth_meV": null, "mean_spins_with_what_they_induce_μB": {"Ti": 1.37}, "chief_couplings": [{"pair": "Ti–Ti", "distance_Å": 3.48, "neighbours": 2, "spins": "parallel", "J_meV": 50.0}, {"pair": "Ti–Ti", "distance_Å": 3.94, "neighbours": 2, "spins": "parallel", "J_meV": 0.6}, {"pair": "Ti–Ti", "distance_Å": 4.59, "neighbours": 2, "spins": "parallel", "J_meV": 2.4}, {"pair": "Ti–Ti", "distance_Å": 6.57, "neighbours": 2, "spins": "parallel", "J_meV": -12.8}, {"pair": "Ti–Ti", "distance_Å": 6.57, "neighbours": 1, "spins": "opposed", "J_meV": 1.0}, {"pair": "Ti–Ti", "distance_Å": 7.84, "neighbours": 6, "spins": "opposed", "J_meV": -1.2}, {"pair": "Ti–Ti", "distance_Å": 7.88, "neighbours": 2, "spins": "parallel", "J_meV": -11.4}, {"pair": "Ti–Ti", "distance_Å": 10.26, "neighbours": 2, "spins": "parallel", "J_meV": 8.1}, {"pair": "Ti–Ti", "distance_Å": 10.26, "neighbours": 2, "spins": "opposed", "J_meV": 0.1}, {"pair": "Ti–Ti", "distance_Å": 14.09, "neighbours": 2, "spins": "parallel", "J_meV": 4.0}]}, "ground_state": {"method": "r²SCAN+rVV10", "program": "dft", "energy_above_hull_meV_per_atom": 7, "magnetic_order": "antiferromagnetic", "kind_of_order_is_decided_in_this_method": false}, "notes_on_the_results": {"notes": ["In this calculation it is a metal.", "All of one atom's couplings add up to: Ti +79.5 meV. In such a sum each counts as positive where it favours this order. The model fades them out between 12 and 24 Å, and each sum is of the faded ones, though the chief couplings are given whole. In the model, parallel spins lie 3.3 meV per spin above this order, with the structure held.", "Cooled in UppASD, the model ends in a spiral or canted state, 18 meV per spin below this order. That gain is 30.9% of the cooled state's energy. In that state the Ti–Ti pairs at 6.57 Å that are parallel in this order have a mean cosine of −0.86, and the Ti–Ti pairs at 7.88 Å that are parallel in this order have a mean cosine of −0.94.", "In a classical Monte Carlo (UppASD) the cooled state orders at 149 K, against 444 K in mean field. Since that state isn't the collinear order that was calculated, neither of its temperatures is given as a value. Couplings from small turns may not hold so far from the calculated order, so they suggest only that turning some spins would lower it. In one direction its order has next to no stiffness, since its layers or chains are hardly coupled or since couplings cancel, and a lone layer or chain of such spins never quite orders. So the Monte Carlo's figure is only an estimate: the temperature at which the order spreads across the finite sample that was simulated, or across one of its layers. Whether and where the real crystal orders would depend on its anisotropy and on quantum fluctuations, which are left out.", "The response is on a k-mesh of 256 points, with a smearing of 0.1 eV.", "A metal's distant couplings converge slowly. In our test on 142 metals of up to 16 atoms, by the force theorem, a k-mesh 1.5 times as fine, with the couplings faded out by 36 Å, changed the mean-field temperature by a median 1%. It changed those stiffnesses and magnon speeds that we would give as values by a median 3%, and one in ten by over 14%, and it reversed the order's stability against small turns in 9 of the metals.", "The remaining notes are on the crystal's structure and ground state.", "The magnetic order is undecided, since the lowest states are too close to rank with confidence."]}, "run_times": {"this_property": ["r²SCAN single point (14 atoms, 40 k-points, spin-polarised, light settings): 25 s on 4 vCPUs (AMD EPYC).", "r²SCAN single point with exchange couplings (14 atoms, 256 k-points, spin-polarised): 17 min on 16 vCPUs (Intel Xeon).", "UppASD, classical Heisenberg Monte Carlo temperature scan with the model's ground state (4 spins and 1,242 couplings per cell, supercells of some thousands of spins): 9.8 min on 2 vCPUs (AMD EPYC).", "Together these used 5.0 vCPU-hours."]}}